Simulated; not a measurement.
{"formula": "Li10N3Br", "space_group": "P-6m2", "property": "band gap under pressure", "method": {"name": "r²SCAN, from cells of slightly less and more volume with the shape and atoms relaxed, at 0 K", "program": "dft", "known_error": "In our tests of r²SCAN on nine mostly stiff crystals without moments, the gap's dE/d ln V was on average 1.0 eV from the measured one and its dE/dP 7 meV per GPa, though a soft crystal's error per GPa can be many times that."}, "notes": ["The remaining notes are on the crystal's structure and ground state.", "The gap in r²SCAN is typically 20 to 30% too narrow, by our tests."], "caution": "Some of these results are doubtful; see the notes after them.", "values": {"gap_slope_with_pressure_meV_per_GPa": null, "gap_slope_with_log_volume_eV": null, "least_direct_gap_slope_with_log_volume_eV": -0.23, "hydrostatic_bulk_modulus_GPa": 44.5}, "structure": {"cell": {"a": 7.363, "c": 3.846}, "sites": [["Li", "1a", 0, 0, 0], ["Li", "3j", 0.1653, 0.8347, 0], ["Li", "3j", 0.5547, 0.4453, 0], ["Li", "3k", 0.8415, 0.1585, 0.5], ["N", "3j", 0.8419, 0.1581, 0], ["Br", "1d", "1/3", "2/3", 0.5]], "relaxed_in": "r²SCAN", "starting_structure": "a calculated one from the Materials Project"}, "ground_state": {"method": "r²SCAN", "program": "dft", "energy_above_hull_meV_per_atom": 0, "band_gap_eV": 1.94, "magnetic_order": "none"}, "notes_on_the_results": {"notes": ["With 2% less and more volume (steps of 0.02 in ln V), and the shape and atoms relaxed, the pressure changes by +0.92 and −0.86 GPa, which is a bulk modulus of 44.5 GPa. Each 1% of volume changes a by 0.34% and c by 0.32%.", "The r²SCAN gap changes by +17 meV when squeezed and by −50 meV when stretched. Those make no single slope, as the bottom of the conduction bands moves to another k-point when squeezed. The squeezed side alone gives a dE/d ln V of −0.84 eV and the stretched side −2.48, and neither counts as a result.", "The least direct gap changes by +4 meV when squeezed and by −5 meV when stretched, so its dE/d ln V is −0.23 eV and its dE/dP is 5.1 meV per GPa.", "Its elastic constants didn't settle whether the structure is mechanically stable, and these results are for it with its symmetry kept.", "A slope of under 1 eV in the volume is within the method's error, so even its sign is unsure."]}, "run_times": {"this_property": ["r²SCAN relaxation in a fixed cell, 5 runs (14 atoms, 250 k-points): from 6 s (1 step) to 11 s (4 steps) on 16 vCPUs (AMD EPYC), summing to 42 s.", "r²SCAN single point with band energies, 3 runs (14 atoms, bands at 30 k-points): from 10 s (96 k-points) to 11 s (54 k-points) on 4 vCPUs (AMD EPYC), summing to 32 s.", "Together these used 13 vCPU-minutes."]}}